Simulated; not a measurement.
{"formula": "BaZnP2O7", "space_group": "P-1", "property": "relaxed structure and ground state", "method": {"name": "RPBE", "program": "dft", "in_general": "The crystal is relaxed with density functional theory in a plane-wave PAW code, using RPBE, a GGA functional, with spin. DFT starts from a learned potential's guess (PET-MAD or PET-OMat) where that lies near the starting structure, and from the starting structure too where the guess goes far. A few collinear magnetic orders are tried wherever a moment survives, and the relaxation keeps the starting symmetry unless such an order lowers it. All this is at 0 K, for perfectly ordered crystals, without zero-point energy, spin–orbit coupling, a Hubbard U or long-range dispersion forces."}, "values": {"volume_Å3_per_atom": 15.17, "density_g_per_cm3": 3.75, "formation_energy_eV_per_atom": -2.241, "band_gap_eV": 4.42, "least_direct_gap_eV": 4.42, "magnetic_order": "none"}, "structure": {"cell": {"a": 5.548, "b": 8.015, "c": 7.771, "alpha": 102.44, "beta": 97, "gamma": 93.28}, "sites": [["Ba", "2i", 0.2059, 0.2942, 0.4365], ["Zn", "2i", 0.233, 0.1042, 0.8743], ["P", "2i", 0.2877, 0.7617, 0.2707], ["P", "2i", 0.301, 0.7067, 0.8844], ["O", "2i", 0.0586, 0.8638, 0.2901], ["O", "2i", 0.1412, 0.86, 0.8762], ["O", "2i", 0.21, 0.5556, 0.7319], ["O", "2i", 0.2571, 0.6454, 0.0668], ["O", "2i", 0.3072, 0.6387, 0.3959], ["O", "2i", 0.4223, 0.2366, 0.1014], ["O", "2i", 0.4754, 0.1173, 0.701]], "relaxed_in": "RPBE", "starting_structure": "a measured one from the Crystallography Open Database", "before_relaxation": {"space_group": "P-1", "cell": {"a": 5.316, "b": 7.309, "c": 7.579, "alpha": 102.68, "beta": 92.13, "gamma": 94.08}, "sites": [["Ba", "2i", 0.2067, 0.2754, 0.4304], ["Zn", "2i", 0.204, 0.1113, 0.8931], ["P", "2i", 0.2926, 0.7691, 0.2865], ["P", "2i", 0.2939, 0.6866, 0.9006], ["O", "2i", 0.0631, 0.8865, 0.2984], ["O", "2i", 0.1105, 0.8422, 0.9039], ["O", "2i", 0.219, 0.516, 0.7547], ["O", "2i", 0.2679, 0.6269, 0.0913], ["O", "2i", 0.2895, 0.652, 0.4279], ["O", "2i", 0.4336, 0.2314, 0.1021], ["O", "2i", 0.4628, 0.107, 0.7022]]}}, "measured": ["Measured at an unlisted temperature: a = 5.316 Å, b = 7.309 Å, c = 7.579 Å, α = 102.68°, β = 92.13° and γ = 94.08° (Zhurnal Neorganicheskoi Khimii 36, 847, 1991; COD 1535769). The relaxed volume is 16.6% larger. In the measured cell, the relaxed fractional coordinates put the farthest atom 0.37 Å from its measured place."], "notes_on_the_results": {"notes": ["Relaxed BaZnP₂O₇: space group P-1, 22 atoms in the primitive cell, 15.17 Å³ per atom, 3.75 g/cm³", "Neighbours: Ba has 10 O at 2.75 to 3.41 Å [2 more O at 3.84 to 3.86 Å]. Zn has 4 O (1 at 1.99, 2 at 2.00 and 1 at 2.03 Å) [ZnO₄, with angles of 96 to 137°]. P1 and P2 have 4 O at 1.51 to 1.64 Å. O1 has 1 P at 1.56 Å, 1 Zn at 2.00 Å (P–O–Zn 135°) and 2 Ba at 3.16 and 3.41 Å. O2, O6 and O7 have 1 P at 1.55 to 1.56 Å, 1 Zn at 1.99 to 2.03 Å (P–O–Zn 122 to 131°) and 1 Ba at 2.90 to 3.04 Å. O3 has 1 P at 1.51 Å and 2 Ba at 2.75 and 2.96 Å. O4 has 2 P at 1.64 Å (128° apart). O5 has 1 P at 1.53 Å and 3 Ba (1 at 2.82, 1 at 2.88 and 1 at 3.30 Å). The shortest Ba–P distance is 3.51 Å and Zn–Zn 3.93 Å.", "Formation energy: −2.241 eV per atom, from bcc Ba (space group Im-3m), hcp Zn (space group P6_3/mmc), black P (space group Cmce; measured enthalpies usually start from red P or else from white P, which lies higher) and O₂ molecules.", "Magnetism: no moments survive from a start with parallel spins.", "Band gap (RPBE): 4.42 eV, direct, at Γ."]}, "run_times": {"this_calculation": ["The learned potential PET-MAD, first guess at the structure, which DFT may not use (22 atoms): 26 s on 4 vCPUs (Intel Xeon).", "RPBE single point (22 atoms, 36 k-points, spin-polarised): 25 s on 4 vCPUs (AMD EPYC).", "RPBE single point (22 atoms, 140 k-points): 13 s on 16 vCPUs (AMD EPYC).", "RPBE relaxation, 2 runs (22 atoms, 36 k-points): 6 s (2 steps) and 19 s (13 steps) on 16 vCPUs.", "RPBE single point with band energies (22 atoms, 36 k-points, bands at 133 k-points): 13 s on 16 vCPUs (AMD EPYC).", "RPBE single point with band energies (22 atoms, 36 k-points, bands at 7 k-points): 8 s on 4 vCPUs (AMD EPYC).", "Together these used 18 vCPU-minutes."]}}